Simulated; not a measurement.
{"formula": "ScGa2Br5", "space_group": "C2/c", "property": "relaxed structure and formation energy", "method": {"name": "r²SCAN+rVV10", "program": "dft"}, "notes": ["A learned potential took the relaxation's first steps, and DFT finished it. No distortion of lower symmetry was looked for, except any that an order of spins or orbitals brings, so the crystal may be unstable against one.", "The hull is built from a list of measured and predicted phases of these elements, in the same method. Most of those were relaxed by a learned potential and then loosely by DFT, which in a few left the potential's cell as it was.", "In our tests the cohesive energies of 22 transition metals missed by 0.4 eV per atom on average, and a compound carries its elements' errors in proportion.", "A label such as Br1 counts that element's sites, in the structure's order.", "Our list of phases has no other structure of this formula, so none was compared.", "The gap of a halide in r²SCAN+rVV10 is typically 25 to 35% too narrow, by our tests."], "caution": "Some of these results are doubtful; see the notes after them.", "values": {"formation_energy_eV_per_atom": -1.205, "energy_above_hull_meV_per_atom": 87, "cohesive_energy_eV_per_atom": 3.42, "band_gap_eV": 2.27, "gap_is_direct": false, "least_direct_gap_eV": 2.33, "density_g_per_cm3": 4.22, "volume_Å3_per_atom": 28.75, "magnetic_order": "none", "dimensions_of_bonding": 3, "is_polar": false, "nearest_neighbours_Å": {"Sc–Br": 2.59, "Ga–Br": 2.8}, "neighbours": {"Sc": "6 Br (2 at 2.59, 2 at 2.66 and 2 at 2.69 Å) [ScBr₆ octahedron]", "Ga": "3 Br (1 at 2.80, 1 at 2.93 and 1 at 3.01 Å) [GaBr₃ trigonal pyramid; 1 more Br at 3.39 Å]", "Br1": "2 Sc at 2.69 Å (129° apart)", "Br2": "1 Sc at 2.59 Å and 1 Ga at 2.80 Å (Sc–Br–Ga 100°)", "Br3": "1 Sc at 2.66 Å and 2 Ga at 2.93 and 3.01 Å"}, "shortest_distances_of_other_pairs_Å": {"Ga–Ga": 3.44}, "lowest_mixture_of_other_formulas": [{"formula": "ScBr3", "space_group": "R-3", "share_of_atoms": 0.5, "formation_energy_eV_per_atom": -1.954, "structure_is_by_analogy": true}, {"formula": "GaBr2", "space_group": "C2/m", "share_of_atoms": 0.375, "formation_energy_eV_per_atom": -0.838, "structure_is_from": "Alexandria"}, {"formula": "Ga", "share_of_atoms": 0.125}], "energy_above_that_mixture_meV_per_atom": 87}, "structure": {"cell": {"a": 17.83, "b": 6.589, "c": 9.694, "beta": 126.1}, "sites": [["Sc", "4a", 0, 0, 0], ["Ga", "8f", 0.1897, 0.5743, 0.3385], ["Br", "4e", 0, 0.8246, 0.25], ["Br", "8f", 0.079, 0.3253, 0.4908], ["Br", "8f", 0.1685, 0.151, 0.2297]], "relaxed_in": "r²SCAN+rVV10", "before_relaxation": {"source": "a calculated one from the Alexandria database", "space_group": "C2/c", "cell": {"a": 15.809, "b": 7.538, "c": 10.333, "beta": 116.33}, "sites": [["Sc", "4a", 0, 0, 0], ["Ga", "8f", 0.123, 0.4745, 0.2341], ["Br", "4e", 0, 0.8638, 0.25], ["Br", "8f", 0.0746, 0.3009, 0.4679], ["Br", "8f", 0.1698, 0.1378, 0.1487]]}}, "notes_on_the_results": {"notes": ["The crystal's relaxation moved far from the starting structure.", "Through its 6 Br, Sc shares corners with 2 Sc (Sc–Br–Sc 129°) and 6 Ga. Through its 3 Br, Ga shares corners with 3 Sc and 2 Ga (Ga–Br–Ga 107°).", "The formation energy is relative to hcp Sc (ferromagnetic in r²SCAN+rVV10, unlike the real metal; the moments lower that metal by about 40 meV per Sc atom), α-Ga and solid Br₂.", "No moments survive from a start with parallel spins.", "The band gap is indirect, from a point near k = (0.47, 0.02, −0.13) to the zone-boundary point k = (0.5, 0.5, 0). The least direct gap lies at the zone-boundary point k = (0.5, 0.5, 0). Here k is in the reciprocal axes of the conventional cell."], "on_the_method": {"known_error": "On compounds with a large volume per atom in our tests, it missed measured formation enthalpies by 0.06 eV per atom and volumes by 1.7% on average. Its competing phases and elements may have used any of our builds. Put on one zero, their energies agreed within 0.13 meV per atom in nine of ten, but about one magnetic run in fifty ended in another state."}}, "run_times": {"relaxation_and_ground_state": ["The learned potential PET-MAD, first guess at the structure, which DFT may not use (16 atoms): 13 s on 4 vCPUs (AMD EPYC).", "r²SCAN+rVV10 single point (16 atoms, 24 k-points, spin-polarised): 12 s on 16 vCPUs (Intel Xeon).", "r²SCAN+rVV10 relaxation, 3 runs (16 atoms): from 8 s (24 k-points, 2 steps) to 31 s (96 k-points, 2 steps) on 16 vCPUs (Intel Xeon), summing to 60 s.", "r²SCAN+rVV10 single point with band energies, 3 runs (16 atoms, 24 k-points): from 7 s (bands at 15 k-points) to 13 s (bands at 65 k-points) on 16 vCPUs (Intel Xeon), summing to 30 s.", "Together these used 28 vCPU-minutes."]}}